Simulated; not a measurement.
{"formula": "C18H14N2", "space_group": "P2_1", "property": "effective masses", "method": {"name": "r²SCAN+rVV10 without spin–orbit coupling or phonons, as the bare bands' conductivity masses, averaged over each edge's carriers at 300 K", "program": "The DFT code and BoltzTraP2 26.3.1"}, "notes": ["A carrier's mass is the harmonic mean over directions.", "The distance to the next band is the least at one k-point, among the states within 0.1 eV of the edge.", "Values are capped at 50 mₑ. A heavier mass is only rough, and the interpolation's noise can make it far too light.", "Coordinates of k are in the reciprocal axes of the conventional cell.", "The remaining notes are on the crystal's structure and ground state.", "In a crystal of molecules, the gap in r²SCAN+rVV10 was typically 35 to 45% narrower than by G₀W₀ in our tests."], "structure": {"cell": {"a": 7.58, "b": 5.622, "c": 14.154, "beta": 94.07}, "sites": [["C", "2a", 0.0738, 0, 0.1725], ["C", "2a", 0.1071, 0.1385, 0.0943], ["C", "2a", 0.146, 0.1178, 0.624], ["C", "2a", 0.19, 0.1963, 0.4513], ["C", "2a", 0.1962, 0.3523, 0.1108], ["C", "2a", 0.203, 0.2716, 0.2782], ["C", "2a", 0.2174, 0.2607, 0.5456], ["C", "2a", 0.2436, 0.3407, 0.3778], ["C", "2a", 0.2401, -0.007, 0.7914], ["C", "2a", 0.245, 0.4196, 0.203], ["C", "2a", 0.2473, 0.1559, 0.7179], ["C", "2a", 0.3069, 0.474, 0.5685], ["C", "2a", 0.3194, 0.0399, 0.8811], ["C", "2a", 0.3239, 0.559, 0.4026], ["C", "2a", 0.3403, 0.3692, 0.735], ["C", "2a", 0.3551, 0.6247, 0.4964], ["C", "2a", 0.4106, 0.2523, 0.8974], ["C", "2a", 0.4231, 0.4159, 0.8246], ["H", "2a", 0.0055, 0.8306, 0.1631], ["H", "2a", 0.0087, 0.1737, 0.6315], ["H", "2a", 0.0661, 0.0798, 0.0232], ["H", "2a", 0.1219, 0.0311, 0.4332], ["H", "2a", 0.1388, 0.9288, 0.6059], ["H", "2a", 0.1678, 0.8284, 0.7782], ["H", "2a", 0.2279, 0.466, 0.0524], ["H", "2a", 0.3143, 0.5859, 0.216], ["H", "2a", 0.3085, 0.9114, 0.9374], ["H", "2a", 0.3614, 0.6825, 0.3488], ["H", "2a", 0.4253, 0.6782, 0.6749], ["H", "2a", 0.4195, 0.7922, 0.5144], ["H", "2a", 0.4735, 0.2907, 0.9669], ["H", "2a", 0.4962, 0.5804, 0.8365], ["N", "2a", 0.1198, 0.062, 0.2617], ["N", "2a", 0.3484, 0.5331, 0.6622]], "relaxed_in": "r²SCAN+rVV10", "starting_structure": "a measured one from the Crystallography Open Database"}, "values": {"electron_mass_mₑ": 9.8, "electron_masses_by_direction_mₑ": {"at 3° from the normal to the ab plane": 4.2, "along b": 20, "at 3° from a": "over 50"}, "electron_density_of_states_mass_mₑ": 15, "effective_density_of_conduction_states_at_300_K_per_cm3": 1.5e+21, "conduction_bottom_at": "near k = (0.44, 0.42, 0.02)", "distance_to_the_next_conduction_band_eV": 0.0, "hole_mass_mₑ": 12, "hole_masses_by_direction_mₑ": {"along c": 5.8, "along b": 17, "normal to the bc plane": "over 50"}, "hole_density_of_states_mass_mₑ": 13, "effective_density_of_valence_states_at_300_K_per_cm3": 1.2e+21, "valence_top_at": "near k = (0, 0.27, 0)", "distance_to_the_next_valence_band_eV": 0.0}, "ground_state": {"method": "r²SCAN+rVV10", "program": "dft", "energy_above_hull_meV_per_atom": 159, "magnetic_order": "none"}, "notes_on_the_results": {"notes": ["Electrons, whose edge lies at a point near k = (0.44, 0.42, 0.02): 4.24 mₑ at 3° from the normal to the ab plane, 20.2 along b and 50 at 3° from a, with a harmonic mean of 9.84. Their density-of-states mass, with all bands and valleys, is 15.0 mₑ. At the edge's own wavevector, the next band lies 0.02 eV higher. Among the states within 0.1 eV of the edge, that vertical distance falls to zero.", "Holes, whose edge lies at a point near k = (0, 0.27, 0): 5.79 mₑ along c, 17.1 along b and 50 normal to the bc plane, with a harmonic mean of 11.9. Their density-of-states mass, with all bands and valleys, is 13.0 mₑ. At the edge's own wavevector, the next band lies 0.10 eV lower. Among the states within 0.1 eV of the edge, that vertical distance falls to zero."], "on_the_method": {"known_error": "We have no test on crystals of molecules or on bands as narrow as its electrons' and holes', whose masses depend strongly on the functional, and whose real carriers often hop as small polarons."}}, "run_times": {"this_property": ["r²SCAN+rVV10 single point with band energies, 6 runs (68 atoms, 18 k-points): from 7 s (bands at 2 k-points) to 71 s (bands at 320 k-points) on 16 vCPUs (AMD EPYC), summing to 4.3 min.", "BoltzTraP2, band interpolation and Boltzmann transport (68 atoms, 6 bands, 452 irreducible k-points): 3 s on 4 vCPUs (AMD EPYC).", "Together these used 69 vCPU-minutes."]}}